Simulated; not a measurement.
{"formula": "CaMg(CO3)2", "space_group": "R-3", "property": "point defect", "of": {"defect": "Li on Ca's site"}, "method": {"name": "r²SCAN supercell at one k-point, searched from several starting structures in PBEsol, corrected for its size, and set against HSE06's band edges", "program": "VASP 6.6.1, with our DFT code for the band edges and the permittivity, and pydefect 0.10.1 for the correction", "known_error": "Twenty-four acceptors' levels were 0.26 eV from measured ones on average, and mostly too deep, and localised holes were up to 0.8 eV too deep; formation energies were 0.5 eV off for Schottky and Frenkel pairs, nearly all in halides, and a like calculation of neutral oxygen vacancies was 0.8 eV off."}, "notes": ["Charges from +1 to −1 were calculated, in a supercell of 80 atoms whose images lie 9.6 Å apart. There, at one mean-value k-point, away from Γ, VASP relaxed six defect structures with PBEsol, and then, with r²SCAN, the best at each charge that the defect held. A relaxation stops, often at its first step in the second functional, once it is predicted to gain under 4 meV more in the first or 8 meV in the second, and that gain is counted. One that runs out of steps may have up to 50 meV left. The size correction (after Kumagai and Oba) uses a static permittivity of 6.4 to 8.0 by axis.", "The remaining notes are on the crystal's structure and ground state.", "The gap in r²SCAN is typically 20 to 30% too narrow, by our tests."], "caution": "Some of these results are doubtful; see the notes after them.", "structure": {"cell": {"a": 4.81, "c": 15.937}, "sites": [["Ca", "3a", 0, 0, 0], ["Mg", "3b", 0, 0, 0.5], ["C", "6c", 0, 0, 0.2427], ["O", "18f", 0.0342, 0.2826, 0.2437]], "relaxed_in": "r²SCAN", "starting_structure": "a measured one from the Crystallography Open Database"}, "values": {"host_band_gap_eV": 7.21, "stable_charges": [0, -1], "further_charges_may_be_stable": true, "transition_levels": [{"charges": "0/-1", "above_valence_band_eV": 2.04, "below_conduction_band_eV": 5.17, "kind": "hole localised at the defect"}], "formation_energy_with_fermi_level_at_valence_band_top_eV": {"0": 1.21, "-1": 3.25}, "formation_energy_with_fermi_level_in_mid_gap_eV": -0.36, "growth_for_these_energies": {"favours_the_defect": "most", "chemical_potentials_from_elements_at_0_K_eV": {"Li": -3.47, "Ca": -7.03}, "in_equilibrium_with": ["O₂ gas at 1000 K and 1 bar", "solid MgCO₃ from the Materials Project", "solid CO₂ from the Materials Project", "solid Li₂CO₃ from the Materials Project"]}, "unpaired_electrons": {"0": 1, "-1": 0}, "capture_of_a_carrier": {"charge_before": 0, "captures": "electron", "zero_phonon_line_eV": 5.17, "relaxation_energy_eV": 1.43, "mean_phonon_energy_meV": 96, "huang_rhys_factor": 14.9, "classical_barrier_to_nonradiative_capture_eV": 2.46, "emission_peak_if_radiative_eV": 3.75, "emission_width_at_300_K_eV": 0.89}}, "ground_state": {"method": "r²SCAN", "program": "our DFT code", "energy_above_hull_meV_per_atom": 0, "magnetic_order": "none"}, "notes_on_the_results": {"notes": ["Aligned by the mean electrostatic potential, HSE06's valence-band top lies 0.92 eV below r²SCAN's, and its conduction-band bottom 0.47 eV above r²SCAN's, whose gap is 5.83 eV with the supercell's settings. Unless it is said below, a deep level stays put while those edges move, so its depth changes by that edge's shift.", "At the level (0/−1) the hole is localised on a pair of O that were 2.24 Å apart. Its energy is taken from the orbital that it empties, in the distorted cell with that orbital filled, since r²SCAN would spread it out, and moves with the valence-band top from r²SCAN to HSE06. It isn't known whether the defect can turn positive, since no starting structure put a second hole into the first one's distortion.", "At a charge of −1, it has 6 O at 2.28 to 2.40 Å, where Ca had 6 O at 2.38 Å. At a charge of 0 the defect has the localised hole. It is shared by two O, which close from 2.24 to 2.12 Å and hold 60% and 28% of its orbital.", "At a charge of 0 the defect can capture an electron from the conduction-band bottom, which frees 5.17 eV. The atoms then move, by 2.6 amu^½ Å in mass-weighted distance, and give 1.43 eV to phonons, so the emission peaks at 3.75 eV. Of that relaxation, 0.48 eV is the correction for the cell's size, mostly for the ions' polarisation beyond it. The motion and its forces are only those within the cell. By the forces that set off that motion, the phonons' mean energy is 96 meV, and so the Huang–Rhys factor is 15. That makes the band 0.87 eV wide at half its height in the cold, and 0.89 eV at 300 K. The two states' parabolas cross 2.5 eV up, which is the classical barrier to capture without light. Any error in HSE06's gap passes into these energies. Stiff modes rule the phonons' mean energy, so the Huang–Rhys factor is a lower bound. The electron is taken from its band's edge, though by this method it first traps itself in this crystal, by 1.54 eV, which would lower the zero-phonon line by as much. In our tests in GaN, this method's emission peaks were 0.15 to 0.9 eV too low.", "By this method a hole also traps itself in the perfect crystal, by 1.05 eV, so no more than the rest of its depth binds it to the defect.", "O₂ is taken as no richer than at 1000 K and 1 bar, and all else is at 0 K. With the Fermi level less than 3.97 eV below the conduction-band bottom its energy is below zero, so it would form until it had pushed the Fermi level back.", "Only the nearest neighbours are listed, so longer bonds may be left out. HSE06 often makes so wide a gap too narrow, by a few tenths of an eV or, in the widest, by over 2 eV, so levels may lie further from one edge or both than is given, and one just inside the true gap may be missed. The edges' error also passes into the formation energies of charged states, and of those with a shallow or localised carrier."]}, "run_times": {"this_property": ["Our DFT code, r²SCAN single point (10 atoms, 98 k-points): 5 s on 4 vCPUs (AMD EPYC).", "Our DFT code, HSE06 single point with band energies (10 atoms, 4×4×4 k-mesh, bands at 3 k-points): 19 s on 16 vCPUs (AMD EPYC).", "Our DFT code, r²SCAN single point with band energies (10 atoms, 196 k-points, bands at 4 k-points): 6 s on 4 vCPUs (AMD EPYC).", "Our DFT code, r²SCAN DFPT Γ-point phonons, permittivity and Born charges with their ground state (10 atoms, 98 k-points, further k-points of its own for the field's response): 12 s on 16 vCPUs (AMD EPYC).", "pydefect, finite-size charge corrections, 11 runs: 2 to 4 s each on 4 vCPUs, summing to 30 s.", "Its runs, timed or not, include those on the perfect crystal, and any on an element, but not those behind its hull of competing phases."]}}